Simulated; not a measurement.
{"formula": "Sr5Se7", "space_group": "P-1", "property": "effective masses", "method": {"name": "r²SCAN+rVV10 without spin–orbit coupling or phonons, as the bare bands' conductivity masses, averaged over each edge's carriers at 300 K", "program": "The DFT code and BoltzTraP2 26.3.1", "known_error": "In our tests against HSE06 with spin–orbit coupling, r²SCAN's mean masses were 8% off for the electrons of 12 semiconductors and 13% off for the holes of nine, which were mostly too light."}, "notes": ["A carrier's mass is the harmonic mean over directions.", "The distance to the next band is the least at one k-point, among the states within 0.1 eV of the edge.", "Coordinates of k are in the reciprocal axes of the conventional cell.", "The remaining notes are on the crystal's structure and ground state.", "The gap in r²SCAN+rVV10 is typically 20 to 30% too narrow, by our tests."], "values": {"electron_mass_mₑ": 1.6, "electron_masses_by_direction_mₑ": {"at 20° from [1−11]": 0.73, "at 23° from b": 3.0, "at 31° from the normal to the bc plane": 5.1}, "electron_density_of_states_mass_mₑ": 2.2, "effective_density_of_conduction_states_at_300_K_per_cm3": 8e+19, "conduction_bottom_at": "zone-boundary point k = (0.5, 0.5, 0.5)", "distance_to_the_next_conduction_band_eV": 0.95, "hole_mass_mₑ": 1.7, "hole_masses_by_direction_mₑ": {"at 12° from [1−11]": 1.3, "at 16° from a": 1.6, "at 18° from [1−1−1]": 2.7}, "hole_density_of_states_mass_mₑ": 3.8, "effective_density_of_valence_states_at_300_K_per_cm3": 1.9e+20, "valence_top_at": "near k = (−0.14, 0.32, 0.29)", "distance_to_the_next_valence_band_eV": 0.11}, "structure": {"cell": {"a": 4.536, "b": 8.583, "c": 10.202, "alpha": 84.48, "beta": 76.47, "gamma": 77.69}, "sites": [["Sr", "1a", 0, 0, 0], ["Sr", "2i", 0.0318, 0.2476, 0.5854], ["Sr", "2i", 0.3081, 0.5711, 0.8193], ["Se", "1h", 0.5, 0.5, 0.5], ["Se", "2i", 0.1223, 0.6612, 0.125], ["Se", "2i", 0.3299, 0.1635, 0.1624], ["Se", "2i", 0.3999, 0.0128, 0.3681]], "relaxed_in": "r²SCAN+rVV10", "starting_structure": "a calculated one from the Alexandria database"}, "ground_state": {"method": "r²SCAN+rVV10", "program": "dft", "energy_above_hull_meV_per_atom": 121, "magnetic_order": "none"}, "run_times": {"this_property": ["r²SCAN+rVV10 single point with band energies, 5 runs (12 atoms, 36 k-points): from 14 s (bands at 74 k-points) to 24 s (bands at 320 k-points) on 16 vCPUs (AMD EPYC), summing to 1.7 min.", "r²SCAN+rVV10 single point with band energies (12 atoms, 36 k-points, bands at 1 k-point): 19 s on 4 vCPUs (AMD EPYC).", "BoltzTraP2, band interpolation and Boltzmann transport (12 atoms, 5 bands, 587 irreducible k-points): 4 s on 4 vCPUs (AMD EPYC).", "Together these used 28 vCPU-minutes."]}}